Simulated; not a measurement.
{"formula": "Ti5Rh4Ir", "space_group": "P4/mmm", "property": "orbital make-up of the electronic states", "method": {"name": "r²SCAN, with Löwdin's projections of the states", "program": "our DFT code", "known_error": "In our tests on 61 crystals, our DFT code and VASP agreed within 0.05 eV on a centre and 1 point on a share nine times in ten, but another choice of orbitals often changes a share by 10 to 60% of itself, and typically moves a centre by 0.1 eV, or by 0.3 for an early metal's d and 0.7 for a metal's p."}, "notes": ["Our DFT code projects the states on free atoms' orbitals, made orthogonal by Löwdin's method, and our own script averages over energy, so counts and shares are approximate.", "A shell's centre is the mean energy of the middle 80% of its filled states, over all its element's atoms, and its marks are the means around their 10% and 90% points. Its count includes its share of the bonds, so a formally empty shell has one too.", "Energies are from the Fermi level, and states are counted down to −12 eV, or −17 for Ti 3d. A shell may have gaps between its marks, so its centre is a mean and needn't be a level. Weight in a distant band can pull a mark far out, and the centre too.", "Densities of states are of both spins, and are converged to about 5%, except beside narrow peaks and in dips. Those at the Fermi level are averaged over about 0.1 eV, so beside a steep edge they take in its tail.", "The rest of the states lies in shells that aren't named, such as most elements' outer s, or in no orbital, as between the atoms. Most metals' empty p shells aren't projected on, so their neighbours' counts and shares take in part of that weight.", "These states are calculated without spin–orbit coupling, which would split Ir 5d."], "caution": "The crystal's structure or ground state is in some doubt; see the notes after the results.", "structure": {"cell": {"a": 2.941, "c": 17.082}, "sites": [["Ti", "1a", 0, 0, 0], ["Ti", "2g", 0, 0, 0.1995], ["Ti", "2g", 0, 0, 0.3995], ["Rh", "2h", 0.5, 0.5, 0.095], ["Rh", "2h", 0.5, 0.5, 0.3028], ["Ir", "1d", 0.5, 0.5, 0.5]], "relaxed_in": "r²SCAN", "starting_structure": "a calculated one from the Alexandria database"}, "values": {"filled_shells": {"Ti 3d": {"electrons_per_atom": 2.8, "centre_eV": -2.64, "lower_mark_eV": -4.9, "upper_mark_eV": -0.3}, "Rh 4d": {"electrons_per_atom": 8.3, "centre_eV": -3.41, "lower_mark_eV": -4.9, "upper_mark_eV": -1.8}, "Ir 5d": {"electrons_per_atom": 7.9, "centre_eV": -3.85, "lower_mark_eV": -5.5, "upper_mark_eV": -2.0}}, "states_at_the_fermi_level_per_eV_per_atom": 0.86, "mean_states_per_eV_per_atom_in_ranges_from_the_fermi_level": {"−1.5 to 0 eV": 0.54, "−0.3 to 0 eV": 0.81, "0 to 0.3 eV": 1.02, "0 to 1.5 eV": 1.43}, "shares_at_the_fermi_level_percent": {"Ti 3d": 67, "Rh 4d": 20, "Ir 5d": 3, "the rest": 10}, "states_at_the_fermi_level_per_eV_per_atom_of_its_element": {"Ti 3d": 1.14, "Rh 4d": 0.42, "Ir 5d": 0.29}}, "ground_state": {"method": "r²SCAN", "program": "our DFT code", "energy_above_hull_meV_per_atom": 24, "magnetic_order": "ferromagnetic", "kind_of_order_is_decided_in_this_method": false}, "notes_on_the_results": {"notes": ["Within 1.5 eV of the Fermi level the density of states, per eV and atom and averaged over about 0.1 eV, is highest (1.73) at +1.45 eV. Within 1.5 eV of the Fermi level it is lowest (0.39) at −1.25 eV.", "The remaining notes are on the crystal's structure and ground state.", "The magnetic order is undecided, since the lowest states are too close to rank with confidence. DFT often gives a metal weak moments that the real one lacks, so this one's may not be real."]}, "run_times": {"this_property": ["Our DFT code, r²SCAN single point with density of states, 2 runs (10 atoms, 1,936-point k-mesh for the density of states, spin-polarised): 45 s (432 k-points) and 71 s (1,296 k-points) on 16 vCPUs (AMD EPYC)."]}}